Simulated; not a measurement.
{"material": "amorphous SiO₂/largely crystalline HfO₂ with an oxide layer of Dy, at 10.9×10¹⁴ cations/cm²", "family": "thinner and thicker dipole layers between amorphous silica and largely crystalline hafnia", "design": {"dopant": "Dy", "codopant": null, "share": 50, "cations": 12}, "added_cations_1e14_per_cm2": {"Dy": 10.88}, "method": "Learned potentials made this structure. NEP89 quenched the two films, and PET-MAD relaxed them, and then, with every mass set to 25 u, melted the middle of the stack at 5000 K, held it at 3200 K for 4.5 ps, cooled it to 1400 K in 9 ps and then to 100 K, and relaxed it. r²SCAN in our DFT code at 500 eV (PAW, Γ point, dipole correction) then relaxed it for up to 12 steps, towards 0.12 eV/Å. Atoms tagged 0 stayed where the potentials put them, and those tagged 2 moved as one body. The undoped stacks' and crystalline oxides' values were calculated beforehand in our DFT code, with the same PAW files. A threshold shift is the vacuum step of a blank, which is the same stack with a layer of HfO₂, less this stack's. The learned potential is poor for open 4f shells, so it melted Y in place of Dy, and only the DFT relaxation tells the two apart. There Dy is trivalent, with its 4f electrons held in the core, so their levels are left out of the gap. The blank's layer has as many cations as this one. What HSE06 adds to the blank is taken from a blank with eight. No cell was tested for whether bonds still join the silica to the hafnia.", "check_against_measurements": "At this dose the method failed its check. With La, Al and Y, mean shifts from the blank were 0.37 V off, where predicting no shift gives 0.29, though the three came out in the measured order. From the stack with no layer, which wasn't the check's zero, they were 0.20 V off. The measured values were interpolated or scaled from other doses, and the other elements and quantities are unchecked at this one. Measured with Dy alone, in other stacks: about −0.25 V from a 1 nm cap, of which an unknown share reached the interface (Van Elshocht et al., Journal of Vacuum Science and Technology B 27, 209, 2009).", "limits": "There is no silicon channel, gate metal or fixed charge, and the layer was put at the interface by hand. The potentials have no explicit long-range electrostatics. PET-MAD's energies favour large dipoles more than r²SCAN's do, so it probably exaggerates differences between layers. The slab's free faces can set its gap. The melt's height is fixed by an assumed volume for each oxide, which the added thickness mostly repeats.", "note": "This is one small glass. Its step scatters from glass to glass by 0.6 to 1.2 V, depending on the layer, so only the mean of many is a prediction. A state's shares are as our DFT code divides it among the atoms, and another division would give other shares.", "caution": "Some of these results are doubtful; see the notes after them.", "zero_of_the_shifts": "The blank only adds HfO₂ to HfO₂, which should shift nothing, yet its vacuum step lies 0.41 ± 0.05 V from that of the stack with no layer, for an unknown cause. So the zero of these shifts is unsure by about that much, and those from the blank were mostly more negative than the measured ones.", "threshold_shift_of_all_cells_V": {"mean": -0.648, "standard_error": 0.07, "cells": 127, "mean_from_the_stack_with_no_layer": -0.243}, "r2SCAN": {"vacuum_step_hafnia_less_silica_eV": -1.647, "slab_gap_eV": 4.198, "highest_filled_state_shares": {"O": 0.95, "Si": 0.01, "Hf": 0.01, "Dy": 0.04}, "lowest_empty_state_shares": {"O": 0.39, "Si": 0.0, "Hf": 0.61, "Dy": 0.0}, "threshold_shift_V": -0.224, "largest_force_left_eV_per_angstrom": 0.09, "dopants": {"Dy": {"effective_coordination_number": 5.45, "oxygen_bond_angstrom": 2.266, "share_of_its_oxygens_on_Si": 0.4, "share_of_its_oxygens_on_Hf": 0.52}}, "Si_O_Si_bridges": 41, "oxygens_on_one_Si": 14, "O_O_bonds": 0}, "structure_from_the_learned_potentials": {"cell_angstrom": [10.5, 10.5, 30.0], "elements": "O Si Si O Si Si O O O O O O O O Si Si O Si O O Si O Si O O O O O O O O O Si Si Si Si O Si O O O O O O O O O Si Si Si O O Si O Si Si Si O O Si O Si O O O O O O O O Si O O O O Hf O Hf Hf O O Hf O O Hf O O O O O O O O O Hf O O O O Hf Hf O Hf Hf Hf O O Hf O Hf O O Hf Hf Hf O Hf O Hf Hf O Hf O O O O O O O O O O O O Hf O O Hf O O Hf Hf O O O Dy Dy Dy O O O Dy Dy O Dy O Dy O O Dy O O O O O Dy Dy Dy O O Dy O O O", "tags": "001111010100100111101010100001111000001110011111100001000101111000001001212112212111211222221112121212211222212222211212111111122121111222211212111111111111111111111111111111", "positions_angstrom": [[3.792, 8.636, 7.554], [7.759, 6.128, 5.821], [9.757, 3.046, 9.27], [5.39, 2.558, 15.299], [0.545, 8.29, 8.895], [0.596, 8.815, 11.707], [2.529, 9.743, 5.625], [4.213, 4.989, 9.726], [0.84, 8.974, 7.428], [9.772, 7.261, 8.95], [9.82, 1.981, 7.956], [0.315, 0.647, 5.936], [1.982, 7.66, 9.371], [5.934, 2.507, 5.53], [5.158, 8.145, 8.295], [2.49, 2.316, 16.611], [7.393, 5.711, 13.48], [3.206, 0.98, 8.966], [3.688, 2.43, 17.713], [5.305, 6.587, 7.913], [7.528, 2.64, 11.191], [7.894, 6.068, 7.432], [3.808, 5.227, 11.246], [7.062, 10.428, 5.485], [8.902, 4.474, 9.253], [6.581, 5.103, 5.373], [7.075, 1.338, 7.683], [5.059, 8.904, 5.247], [7.426, 7.683, 5.412], [4.672, 8.171, 9.888], [3.318, 6.727, 11.508], [6.377, 2.307, 10.111], [6.708, 5.496, 12.03], [0.003, 4.905, 5.96], [1.467, 10.311, 6.709], [2.9, 5.617, 5.754], [6.392, 8.9, 7.552], [5.436, 4.038, 5.838], [2.693, 4.146, 11.675], [0.247, 7.386, 12.352], [6.343, 10.287, 9.914], [0.161, 3.307, 5.806], [8.515, 2.015, 5.634], [5.096, 4.96, 12.289], [7.657, 1.939, 12.662], [9.004, 2.242, 10.517], [2.917, 2.122, 10.06], [7.122, 5.714, 15.086], [6.118, 1.107, 9.004], [7.073, 1.446, 6.064], [10.377, 5.223, 7.559], [4.625, 1.343, 8.262], [3.629, 8.592, 5.918], [7.848, 7.05, 15.733], [6.535, 8.962, 5.914], [9.963, 1.967, 6.336], [4.356, 5.309, 8.178], [1.154, 2.169, 12.15], [9.2, 5.596, 5.239], [1.834, 2.931, 10.945], [3.126, 10.084, 9.75], [3.066, 8.533, 10.228], [0.168, 9.246, 10.178], [1.372, 5.433, 5.286], [4.016, 4.548, 5.167], [2.956, 5.472, 7.379], [5.168, 4.098, 7.453], [2.117, 0.875, 7.783], [0.733, 3.418, 9.832], [3.246, 7.139, 5.346], [9.157, 5.873, 8.411], [5.541, 5.776, 15.31], [4.21, 7.691, 24.833], [0.084, 6.403, 15.599], [0.713, 0.005, 24.788], [5.903, 0.208, 20.676], [2.564, 9.558, 18.941], [0.712, 3.885, 23.298], [4.213, 9.137, 23.311], [9.831, 1.72, 19.432], [5.965, 5.3, 22.817], [0.737, 3.259, 19.105], [5.906, 4.055, 19.262], [0.792, 6.682, 20.488], [4.212, 3.884, 23.301], [4.594, 9.16, 16.665], [2.949, 0.968, 15.848], [5.964, 0.05, 22.827], [0.712, 5.251, 24.773], [7.71, 0.005, 24.788], [7.714, 5.252, 24.773], [2.463, 5.299, 22.817], [7.723, 4.173, 21.143], [5.758, 1.561, 19.057], [2.596, 0.108, 20.69], [7.71, 2.447, 24.829], [2.585, 4.321, 19.237], [7.71, 7.692, 24.832], [4.078, 6.624, 20.424], [5.961, 6.547, 24.403], [7.657, 8.118, 19.544], [4.21, 2.445, 24.831], [0.712, 9.139, 23.314], [7.574, 2.812, 19.33], [4.111, 2.856, 19.653], [2.463, 2.77, 23.016], [9.462, 8.024, 23.022], [7.712, 9.138, 23.312], [9.461, 0.051, 22.832], [5.947, 5.542, 20.624], [5.961, 8.024, 23.02], [2.462, 0.051, 22.829], [9.461, 6.546, 24.403], [9.46, 1.304, 24.412], [2.462, 6.547, 24.403], [0.682, 9.725, 21.018], [9.412, 5.544, 20.668], [0.712, 2.447, 24.828], [9.326, 0.248, 20.714], [5.962, 1.3, 24.41], [9.141, 9.609, 19.068], [3.068, 7.651, 13.349], [2.932, 6.018, 14.492], [7.624, 1.41, 20.809], [4.254, 1.378, 21.037], [4.23, 4.199, 21.24], [6.124, 9.443, 19.087], [9.461, 2.772, 23.018], [4.216, 0.003, 24.785], [7.728, 6.709, 21.012], [4.213, 5.251, 24.774], [6.22, 6.813, 18.956], [0.592, 4.143, 21.074], [2.092, 1.891, 19.926], [2.446, 5.558, 20.766], [9.463, 5.299, 22.816], [5.96, 2.772, 23.017], [7.711, 3.886, 23.299], [2.463, 8.025, 23.021], [4.253, 9.364, 21.121], [1.806, 5.757, 16.253], [2.462, 1.302, 24.411], [7.701, 9.389, 21.204], [0.712, 7.691, 24.832], [7.89, 4.435, 15.716], [6.455, 8.855, 11.666], [4.359, 8.103, 18.748], [9.681, 0.762, 17.154], [6.746, 6.809, 11.157], [2.53, 3.732, 15.774], [9.189, 4.247, 19.075], [6.306, 8.692, 15.121], [7.516, 2.23, 15.127], [7.908, 2.163, 17.451], [0.593, 8.355, 18.932], [9.565, 1.397, 15.01], [9.832, 8.073, 14.225], [1.767, 8.57, 14.483], [10.425, 9.835, 12.746], [4.301, 4.186, 14.476], [7.76, 8.815, 13.421], [2.387, 7.232, 17.482], [1.04, 2.074, 17.34], [6.92, 0.131, 15.779], [0.67, 4.717, 17.562], [2.362, 9.419, 16.34], [5.221, 0.887, 16.92], [9.199, 5.529, 17.139], [2.296, 8.901, 11.7], [0.269, 9.374, 16.929], [9.874, 1.351, 12.879], [7.447, 4.225, 11.421], [4.86, 8.525, 13.352], [9.232, 6.94, 18.868]]}, "structure_after_r2SCAN": {"cell_angstrom": [10.5, 10.5, 30.0], "elements": "O Si Si O Si Si O O O O O O O O Si Si O Si O O Si O Si O O O O O O O O O Si Si Si Si O Si O O O O O O O O O Si Si Si O O Si O Si Si Si O O Si O Si O O O O O O O O Si O O O O Hf O Hf Hf O O Hf O O Hf O O O O O O O O O Hf O O O O Hf Hf O Hf Hf Hf O O Hf O Hf O O Hf Hf Hf O Hf O Hf Hf O Hf O O O O O O O O O O O O Hf O O Hf O O Hf Hf O O O Dy Dy Dy O O O Dy Dy O Dy O Dy O O Dy O O O O O Dy Dy Dy O O Dy O O O", "tags": "001111010100100111101010100001111000001110011111100001000101111000001001212112212111211222221112121212211222212222211212111111122121111222211212111111111111111111111111111111", "positions_angstrom": [[3.792, 8.636, 7.554], [7.759, 6.128, 5.821], [9.755, 3.07, 9.245], [4.978, 2.542, 14.932], [0.517, 8.312, 8.88], [0.472, 8.96, 11.63], [2.529, 9.743, 5.625], [4.117, 4.978, 9.692], [0.84, 8.974, 7.428], [9.764, 7.266, 8.94], [9.82, 1.981, 7.956], [0.315, 0.647, 5.936], [1.938, 7.673, 9.356], [5.934, 2.507, 5.53], [5.158, 8.145, 8.295], [1.941, 2.454, 16.269], [7.047, 6.235, 13.323], [3.203, 0.972, 8.975], [3.155, 2.444, 17.371], [5.305, 6.587, 7.913], [7.453, 2.793, 11.105], [7.894, 6.068, 7.432], [3.731, 5.342, 11.173], [7.062, 10.428, 5.485], [8.887, 4.486, 9.25], [6.581, 5.103, 5.373], [7.075, 1.338, 7.683], [5.059, 8.904, 5.247], [7.426, 7.683, 5.412], [4.661, 8.221, 9.871], [3.229, 6.852, 11.392], [6.348, 2.513, 9.974], [6.615, 5.682, 11.868], [0.003, 4.905, 5.96], [1.467, 10.311, 6.709], [2.9, 5.617, 5.754], [6.392, 8.9, 7.552], [5.436, 4.038, 5.838], [2.671, 4.219, 11.677], [-0.015, 7.581, 12.256], [6.344, 10.436, 9.964], [0.161, 3.307, 5.806], [8.515, 2.015, 5.634], [5.036, 5.096, 12.132], [7.465, 2.003, 12.516], [8.953, 2.328, 10.504], [2.908, 2.128, 10.074], [6.601, 5.853, 14.844], [6.109, 1.199, 8.994], [7.073, 1.446, 6.064], [10.377, 5.223, 7.559], [4.625, 1.343, 8.262], [3.629, 8.592, 5.918], [7.146, 7.123, 15.748], [6.535, 8.962, 5.914], [9.963, 1.967, 6.336], [4.356, 5.309, 8.178], [1.134, 2.287, 12.17], [9.2, 5.596, 5.239], [1.822, 2.968, 10.927], [3.11, 10.083, 9.765], [3.028, 8.512, 10.238], [0.126, 9.358, 10.075], [1.372, 5.433, 5.286], [4.016, 4.548, 5.167], [2.956, 5.472, 7.379], [5.168, 4.098, 7.453], [2.117, 0.875, 7.783], [0.733, 3.438, 9.802], [3.246, 7.139, 5.346], [9.157, 5.873, 8.411], [5.04, 5.61, 14.969], [3.658, 7.95, 24.426], [-0.359, 6.596, 15.348], [0.16, 0.264, 24.381], [5.386, 0.45, 20.281], [1.971, 9.84, 18.511], [0.16, 4.144, 22.891], [3.66, 9.396, 22.904], [9.287, 1.924, 19.071], [5.412, 5.559, 22.41], [0.198, 3.444, 18.726], [5.361, 4.308, 18.871], [0.264, 6.91, 20.076], [3.659, 4.144, 22.894], [4.148, 9.455, 16.316], [2.346, 1.22, 15.329], [5.412, 0.309, 22.42], [0.159, 5.51, 24.366], [7.157, 0.264, 24.381], [7.162, 5.511, 24.366], [1.91, 5.558, 22.41], [7.172, 4.42, 20.748], [5.28, 1.827, 18.71], [2.036, 0.349, 20.291], [7.157, 2.706, 24.422], [2.083, 4.522, 18.814], [7.157, 7.951, 24.425], [3.526, 6.858, 20.068], [5.408, 6.806, 23.996], [7.119, 8.328, 19.135], [3.657, 2.704, 24.424], [0.16, 9.398, 22.907], [7.053, 3.067, 18.998], [3.587, 3.078, 19.259], [1.91, 3.03, 22.609], [8.91, 8.283, 22.615], [7.159, 9.397, 22.905], [8.908, 0.31, 22.425], [5.391, 5.787, 20.23], [5.408, 8.283, 22.613], [1.909, 0.31, 22.422], [8.909, 6.805, 23.996], [8.908, 1.563, 24.005], [1.909, 6.806, 23.996], [0.14, 9.932, 20.628], [8.892, 5.798, 20.276], [0.159, 2.706, 24.421], [8.792, 0.445, 20.315], [5.409, 1.559, 24.003], [8.635, 9.805, 18.65], [2.935, 7.768, 13.283], [2.544, 6.083, 14.241], [7.106, 1.628, 20.447], [3.72, 1.597, 20.631], [3.676, 4.431, 20.841], [5.612, 9.708, 18.678], [8.908, 3.031, 22.611], [3.663, 0.262, 24.378], [7.19, 6.95, 20.617], [3.66, 5.51, 24.367], [5.641, 7.07, 18.602], [0.074, 4.39, 20.685], [1.544, 2.139, 19.607], [1.91, 5.759, 20.347], [8.91, 5.558, 22.409], [5.407, 3.031, 22.61], [7.158, 4.145, 22.892], [1.91, 8.284, 22.614], [3.702, 9.591, 20.667], [1.373, 5.946, 15.968], [1.909, 1.561, 24.004], [7.163, 9.61, 20.791], [0.159, 7.95, 24.425], [7.52, 4.588, 15.267], [6.39, 8.918, 11.584], [3.807, 8.374, 18.455], [9.036, 0.887, 16.826], [6.735, 6.897, 10.865], [2.048, 3.906, 15.522], [8.69, 4.47, 18.734], [6.087, 8.939, 14.987], [7.147, 2.437, 14.781], [7.432, 2.51, 17.118], [0.064, 8.516, 18.496], [9.214, 1.653, 14.792], [9.656, 8.418, 14.162], [1.581, 8.661, 14.333], [10.353, 10.057, 12.626], [3.758, 4.113, 14.111], [7.608, 9.086, 13.396], [1.888, 7.437, 17.233], [0.521, 2.19, 17.032], [6.784, 0.334, 15.742], [0.187, 4.874, 17.212], [1.904, 9.762, 16.093], [4.868, 1.095, 16.623], [8.717, 5.659, 16.79], [2.172, 8.955, 11.665], [-0.307, 9.484, 16.363], [9.739, 1.546, 12.753], [7.45, 4.36, 11.505], [4.756, 8.607, 13.205], [8.699, 7.138, 18.49]]}, "notes_on_the_results": {"known_limit": "Where our DFT code holds a lanthanide's 4f shell in the core, it uses pslibrary's PAW files with an added f projector. That projector was set by agreement with VASP, so a repeat in VASP isn't wholly independent. "}, "run_times": ["melt and quench of 2 cells with the learned potential PET-MAD, 64 runs (174 atoms): 2,479 to 5,408 s each on 4 vCPUs (AMD EPYC, Intel Xeon).", "r²SCAN relaxation in our DFT code, 127 runs (174 atoms): 151 to 1,354 s each on 16 vCPUs (AMD EPYC, Intel Xeon).", "HSE06 single point in our DFT code, 4 runs (174 atoms): 646 to 1,273 s each on 16 vCPUs (AMD EPYC, Intel Xeon)."]}